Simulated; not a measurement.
{"formula": "ZrS3", "space_group": "P2_1/m", "property": "a calculation that gave no result", "of": "relaxed structure and ground state", "method": {"name": "AM05", "program": "VASP 6.6.1", "in_general": "The crystal is relaxed with density functional theory in VASP, a plane-wave PAW code, using AM05, a GGA functional, with spin. DFT starts from a learned potential's guess (PET-MAD or PET-OMat) where that lies near the starting structure, and from the starting structure too where the guess goes far. A few collinear magnetic orders are tried wherever a moment survives, and the relaxation keeps the starting symmetry unless such an order lowers it. All this is at 0 K, for perfectly ordered crystals, without zero-point energy, spin–orbit coupling, a Hubbard U or long-range dispersion forces. VASP gives the energies, forces and stresses, and our own optimiser moves the atoms and the cell, with the stress corrected for the finite cutoff."}, "notes": ["Its times may leave out other runs that it had begun."], "structure": {"relaxed_in": null, "starting_structure": "a calculated one from the Materials Project", "before_relaxation": {"space_group": "P2_1/m", "cell": {"a": 5.178, "b": 3.652, "c": 9.198, "beta": 97.42}, "sites": [["Zr", "2e", 0.2152, 0.25, 0.3482], ["S", "2e", 0.0234, 0.25, 0.8238], ["S", "2e", 0.6257, 0.25, 0.8241], ["S", "2e", 0.7379, 0.25, 0.4472]]}}, "notes_on_the_results": {"notes": ["The electrons did not reach self-consistency."]}, "run_times": {"this_calculation": ["VASP, AM05 single point, with its SCF unconverged, 2 runs (8 atoms, 32 k-points, spin-polarised, light settings): 6.0 to 7.3 min each on 16 vCPUs (AMD EPYC).", "VASP, check of an input that wasn't run, unfinished: 1 s on 16 vCPUs (AMD EPYC).", "Together these used 3.5 vCPU-hours."]}}